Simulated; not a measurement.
{"formula": "Ba2Au4In2Ga", "space_group": "I4/mmm", "property": "orbital make-up of the electronic states", "method": {"name": "r²SCAN, with Löwdin's projections of the states", "program": "our DFT code", "known_error": "In our tests on 61 crystals, our DFT code and VASP agreed within 0.05 eV on a centre and 1 point on a share nine times in ten, but another choice of orbitals often changes a share by 10 to 60% of itself, and typically moves a centre by 0.1 eV, or by 0.3 for an early metal's d and 0.7 for a metal's p."}, "notes": ["Our DFT code projects the states on free atoms' orbitals, made orthogonal by Löwdin's method, and our own script averages over energy, so counts and shares are approximate.", "A shell's centre is the mean energy of the middle 80% of its filled states, over all its element's atoms, and its marks are the means around their 10% and 90% points. Its count includes its share of the bonds, so a formally empty shell has one too.", "Energies are from the Fermi level, and states are counted down to −12 eV, or −17 for Ba 5p, In 5s, In 5p, Ga 4s and Ga 4p. A shell may have gaps between its marks, so its centre is a mean and needn't be a level. Weight in a distant band can pull a mark far out, and the centre too.", "Densities of states are of both spins, and are converged to about 5%, except beside narrow peaks and in dips. Those at the Fermi level are averaged over about 0.1 eV, so beside a steep edge they take in its tail.", "The rest of the states lies in shells that aren't named, such as most elements' outer s, or in no orbital, as between the atoms. Most metals' empty p shells aren't projected on, so their neighbours' counts and shares take in part of that weight.", "The empty d shell of Ba is projected on for the shares, and not for the counts.", "The d shell of Ba is wide enough to take in part of the neighbours' states, so its weight at the Fermi level can be too high.", "These states are calculated without spin–orbit coupling, which would split Au 5d, Ba 5p and In 5p."], "values": {"filled_shells": {"Ba 5p": {"electrons_per_atom": 6.0, "centre_eV": -14.01, "lower_mark_eV": -14.1, "upper_mark_eV": -13.5}, "Au 5d": {"electrons_per_atom": 9.7, "centre_eV": -4.67, "lower_mark_eV": -5.4, "upper_mark_eV": -3.9}, "In 5s": {"electrons_per_atom": 1.5, "centre_eV": -5.24, "lower_mark_eV": -8.3, "upper_mark_eV": -1.5}, "In 5p": {"electrons_per_atom": 2.3, "centre_eV": -3.04, "lower_mark_eV": -7.7, "upper_mark_eV": -0.4}, "Ga 4s": {"electrons_per_atom": 1.3, "centre_eV": -6.83, "lower_mark_eV": -8.6, "upper_mark_eV": -1.5}, "Ga 4p": {"electrons_per_atom": 2.7, "centre_eV": -3.18, "lower_mark_eV": -6.1, "upper_mark_eV": -0.6}}, "states_at_the_fermi_level_per_eV_per_atom": 0.43, "mean_states_per_eV_per_atom_in_ranges_from_the_fermi_level": {"−1.5 to 0 eV": 0.32, "−0.3 to 0 eV": 0.35, "0 to 0.3 eV": 0.47, "0 to 1.5 eV": 0.55}, "shares_at_the_fermi_level_percent": {"In 5p": 35, "Ba 5d": 29, "Ga 4p": 8, "Au 5d": 5, "In 5s": 3, "Ga 4s": 2, "the rest": 19}, "states_at_the_fermi_level_per_eV_per_atom_of_its_element": {"Ba 5d": 0.56, "Au 5d": 0.052, "In 5s": 0.063, "In 5p": 0.67, "Ga 4s": 0.071, "Ga 4p": 0.3}}, "structure": {"cell": {"a": 7.184, "c": 9.089}, "sites": [["Ba", "4d", 0, 0.5, 0.25], ["Au", "8h", 0.2555, 0.2555, 0], ["In", "4e", 0, 0, 0.3306], ["Ga", "2a", 0, 0, 0]], "relaxed_in": "r²SCAN", "starting_structure": "a calculated one from the Alexandria database"}, "ground_state": {"method": "r²SCAN", "program": "our DFT code", "energy_above_hull_meV_per_atom": 122, "magnetic_order": "none"}, "notes_on_the_results": {"notes": ["Within 1.5 eV of the Fermi level the density of states, per eV and atom and averaged over about 0.1 eV, is highest (0.64) at +0.85 eV. Within 1.5 eV of the Fermi level it is lowest (0.23) at the lower end of that range."]}, "run_times": {"this_property": ["Our DFT code, r²SCAN single point with density of states, 2 runs (9 atoms, 7×7×7 k-mesh, 13×13×13 k-mesh for the density of states): 14 to 33 s each on 16 vCPUs.", "Of these, the runs added for the analysis of the shells (methods run: r²SCAN) used 3.7 vCPU-minutes.", "Of these, the runs added for the analysis of the Fermi level (methods run: r²SCAN) used 8.8 vCPU-minutes.", "A calculation may also rest on runs that weren't added for it."]}}